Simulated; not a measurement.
{"title": "The residual resistivity of Sc2Al (space group P6_3/mmc) with Al on sites of Sc, 5.9 for each 100 of all its sites, which is 9% of its Sc sites", "composition, at.%": {"Sc": 60.8, "Al": 39.2}, "the perfect crystal": "Sc2Al (space group P6_3/mmc), P6_3/mmc (194)", "series": ["The residual resistivity of Sc2Al (space group P6_3/mmc) with Al on sites of Sc", "The residual resistivity of Sc2Al (space group P6_3/mmc) with defects, about 6 for each 100 of all the crystal's sites", "The residual resistivity of aluminides with Al on sites of the other element, about 6 for each 100 of all the crystal's sites"], "method": "The Kubo–Greenwood formula, summed by our own script on the levels and velocities of plane-wave PAW DFT in VASP 6.6.1, in r²SCAN, PBEsol and LDA, all on structures that PBEsol relaxed at 400 eV on 2×2×2 k-points. Each method has one self-consistent run on each cell, on 8 other inequivalent k-points, at 400 eV, with a Gaussian smearing of 0.1 eV and the PBE PAW datasets Al and Sc_sv. The runs have no spin, and no moments were tried. The perfect crystal was run without spin, though r²SCAN gives it moments in some of our other runs. A periodic cell conducts perfectly by itself, so each one's conductivity, as a mean over directions, was summed with an added scattering rate η of 0.1 to 0.5 eV (a Lorentzian's half width), and fitted to 1/(ρ + aη) + cη. The result is the cells' mean ρ, and the extrapolation is our own. The atoms are at rest, so it leaves out phonons, as well as grain boundaries, surfaces, spin–orbit coupling and localisation beyond the cell.", "structures found by": "Three supercells of different shapes each had 136 Sc and 68 Al sites. In each, 12 random Sc atoms were replaced by Al. Each cell was shaken and relaxed on the learned potential PET-MAD, and PBEsol then relaxed its atoms and its cell. The disorder is frozen in, and wasn't annealed. We didn't calculate whether the crystal would hold so much, or would hold it in this form, so a real film may instead have other defects, clusters or a second phase.", "our tests": "We compared about 680 of our results with about 3 defects for each 100 sites, in PBEsol, with the dilute limit by another method and program, which they needn't match exactly. In hosts with ample carriers, about 530 defects with no spin gave a median of 0.99 times that limit, with four fifths between 0.78 and 1.22 times, and all between 0.3 and 2.5. Another 70 weak scatterers, whose limit is under 5 µΩ·cm, gave 0.8 to 2.3 times, and 34 that were run with spin 0.2 to 1.9. In semimetals and other hosts with few carriers, 46 gave 0.1 to 3.3 times. That leaves out the cases that we call unresolved and ten whose guests lay in another place, and no larger amount was compared. The functionals share these errors, so their spread is no bound on them.", "lab check": "This method narrowly passed its lab check on crystals. r²SCAN (or PBEsol, for three with moments) was off by a factor of 1.32 on average, where our limit for passing is 1.35, against the measured residual resistivities of 21 crystals with 2 to 26% of vacancies or solutes. It gave 0.6 to 1.3 times the measured value, but 3.5 times for one nitride whose perfect crystal is unstable. It put in the right order all ten pairs that differ only in amount, and whose measured values differ by over 20%. None had interstitials or exchanged atoms, and none was of NiAl, TiN, Ru, Mo, Rh or Ir.", "doubts": ["These cells have no spin, though r²SCAN gives their host or guest moments in some of our other runs. So r²SCAN's value may not be for its own lowest state.", "Some of these results are doubtful; see the notes after them."], "results": {"r²SCAN": {"the residual resistivity, in µΩ·cm": 130, "the same from each cell alone, µΩ·cm": [131, 126, 134], "the same from η of 0.2 to 0.6 eV, µΩ·cm": 137, "the same for the perfect crystal, which should give zero, µΩ·cm": 11.1, "states at the Fermi level, per eV and atom": 0.88, "the perfect crystal's states there": 1.2}, "PBEsol": {"the residual resistivity, in µΩ·cm": 131, "the same from each cell alone, µΩ·cm": [133, 127, 134], "the same from η of 0.2 to 0.6 eV, µΩ·cm": 140, "the same for the perfect crystal, which should give zero, µΩ·cm": 14.1, "states at the Fermi level, per eV and atom": 1.0, "the perfect crystal's states there": 1.3}, "LDA": {"the residual resistivity, in µΩ·cm": 135, "the same from each cell alone, µΩ·cm": [137, 130, 137], "the same from η of 0.2 to 0.6 eV, µΩ·cm": 144, "the same for the perfect crystal, which should give zero, µΩ·cm": 15.3, "states at the Fermi level, per eV and atom": 1.0, "the perfect crystal's states there": 1.4}}, "the methods' range, as % of their mean": 4, "the resistivity over the number of defects for each 100 of all the sites, µΩ·cm": {"r²SCAN": 22, "PBEsol": 22, "LDA": 23}, "the relaxed cells, in PBEsol": {"density, g/cm³": 3.11, "the perfect crystal's density, g/cm³": 3.13, "swelling over the perfect crystal with as many sites, % by volume (unsure by 0.5 points or more)": -2.0, "the largest principal strain of any cell against the perfect crystal, at equal volumes, % (unsure by up to 2 points)": 0.3, "rms move of the atoms from their sites, Å": 0.17, "shortest and typical distance from an atom of the first element to the nearest of the second, Å": {"Al–Al": [2.59, 3.17], "Al–Sc": [2.73, 2.79], "Sc–Sc": [2.96, 3.08]}}, "the first cell": {"vectors, Å": [[9.615, 0.006, -12.126], [7.213, 12.503, 6.058], [9.615, -8.341, 12.13]], "atoms, Å": [["Al", 19.22, -5.57, 1.58], ["Al", 12.0, 1.37, -7.6], ["Al", 7.23, -1.31, 7.56], ["Al", 9.72, -2.8, 10.51], ["Al", 14.42, -5.44, 7.65], ["Al", 7.25, 1.41, -1.6], ["Al", 4.8, 2.88, 1.6], ["Al", 7.2, 1.4, 4.5], ["Al", 12.04, -1.42, 1.27], ["Al", 14.46, -2.74, 4.6], ["Al", 14.4, -2.78, 7.57], ["Al", 12.1, -1.42, 7.61], ["Al", 14.4, -2.79, 10.57], ["Al", 21.61, -1.36, 4.6], ["Al", 21.49, -1.4, 1.7], ["Al", 14.32, 5.66, -7.57], ["Al", 9.62, 2.85, -4.52], ["Al", 12.02, 1.33, -1.56], ["Al", 9.64, 2.82, 1.48], ["Al", 12.03, 1.36, 4.52], ["Al", 9.57, 2.73, 7.61], ["Al", 12.16, 1.48, 10.46], ["Al", 7.24, 6.95, 1.37], ["Al", 9.55, 5.56, 4.78], ["Al", 16.81, 6.98, -4.84], ["Al", 19.26, 5.4, -1.36], ["Al", 16.82, -1.28, 1.55], ["Al", 19.33, -2.68, 4.53], ["Al", 16.68, -1.44, 7.63], ["Al", 9.63, 5.59, -1.23], ["Al", 7.27, 1.36, 7.39], ["Al", 14.55, 2.72, -4.52], ["Al", 16.77, 1.36, -1.65], ["Al", 16.86, 1.37, 1.15], ["Al", 14.51, 2.72, 1.54], ["Al", 16.82, 1.37, 4.83], ["Al", 14.52, 2.71, 7.58], ["Al", 16.87, 1.37, 10.95], ["Al", 14.53, 0.13, 12.13], ["Al", 14.28, 2.69, 13.55], ["Al", 7.19, 9.74, 4.79], ["Al", 12.1, 6.96, -4.61], ["Al", 14.48, 5.6, -1.37], ["Al", 12.13, 6.95, 1.28], ["Al", 14.41, 5.58, 4.66], ["Al", 12.05, 6.95, 7.24], ["Al", 14.38, 5.6, 10.7], ["Al", 21.61, 6.96, 1.1], ["Al", 24.02, 5.55, 4.59], ["Al", 9.51, 8.36, 3.08], ["Al", 19.16, 2.82, 13.53], ["Al", 12.06, 9.67, 4.85], ["Al", 9.57, 8.37, 9.03], ["Al", 2.39, -1.36, 1.31], ["Al", 4.82, -2.78, 4.8], ["Al", 19.11, -0.16, 0.07], ["Al", 21.44, 1.29, 1.05], ["Al", 19.17, 2.68, 1.65], ["Al", 21.61, 1.29, 4.81], ["Al", 19.24, -0.03, 9.28], ["Al", 19.21, 3.0, 7.61], ["Al", 12.05, 9.68, -1.17], ["Al", 16.83, 6.96, 1.18], ["Al", 19.23, 5.47, 4.61], ["Al", 19.21, 5.63, 7.42], ["Al", 16.88, 6.92, 7.45], ["Al", 19.24, 5.57, 10.65], ["Al", 9.59, -5.56, 7.68], ["Al", 12.01, -6.97, 10.64], ["Al", 14.36, 11.08, -4.65], ["Al", 16.77, 9.71, -1.36], ["Al", 7.17, -1.41, -4.67], ["Al", 9.58, -2.8, -1.44], ["Al", 7.21, -1.41, 1.39], ["Al", 9.64, -2.75, 4.54], ["Al", 14.32, -5.58, 1.41], ["Al", 16.85, -6.94, 4.51], ["Al", 19.22, 8.31, 2.9], ["Al", 12.04, -1.35, -4.82], ["Al", 14.47, -2.8, -1.42], ["Sc", 7.22, 12.43, 6.07], ["Sc", 9.6, 0.14, -9.1], ["Sc", 9.62, 2.86, -7.5], ["Sc", 2.43, 1.42, 1.51], ["Sc", 7.15, -4.14, 6.06], ["Sc", 16.97, -4.12, -3.02], ["Sc", 16.9, -1.43, -1.43], ["Sc", 9.64, -2.76, 7.54], ["Sc", 11.95, 12.43, 0.01], ["Sc", 4.85, 0.19, -3.03], ["Sc", 4.81, 2.76, -1.32], ["Sc", 7.2, 1.43, -4.66], ["Sc", 4.77, -0.12, 0.0], ["Sc", 4.87, 0.18, 3.02], ["Sc", 4.74, 2.85, 4.61], ["Sc", 7.2, 1.41, 1.36], ["Sc", 12.04, -4.26, -0.11], ["Sc", 12.0, -4.37, 2.96], ["Sc", 12.05, -1.4, 4.27], ["Sc", 14.42, -2.77, 1.59], ["Sc", 12.1, -4.06, 6.1], ["Sc", 12.1, -4.09, 9.11], ["Sc", 12.03, -1.23, 10.95], ["Sc", 12.03, -4.13, 12.14], ["Sc", 11.98, 4.32, -9.06], ["Sc", 4.81, 5.72, 1.42], ["Sc", 9.63, -0.08, -6.12], ["Sc", 9.58, 0.13, -3.08], ["Sc", 9.65, 2.84, -1.52], ["Sc", 12.06, 1.41, -4.62], ["Sc", 9.66, -0.05, -0.09], ["Sc", 9.56, 0.07, 2.99], ["Sc", 9.64, 2.81, 4.47], ["Sc", 12.06, 1.35, 1.48], ["Sc", 9.6, 0.0, 6.05], ["Sc", 9.58, 0.03, 9.1], ["Sc", 19.27, 2.55, -1.25], ["Sc", 12.04, 1.37, 7.5], ["Sc", 7.27, 4.28, 0.03], ["Sc", 7.13, 4.07, 3.04], ["Sc", 7.15, 6.99, 4.28], ["Sc", 9.67, 5.63, 1.82], ["Sc", 7.24, 4.16, 6.09], ["Sc", 16.88, 3.89, -3.04], ["Sc", 16.93, 6.92, -1.85], ["Sc", 9.6, 5.6, 7.8], ["Sc", 16.64, -4.24, -0.05], ["Sc", 16.84, -4.17, 3.04], ["Sc", 16.9, -1.37, 4.56], ["Sc", 19.12, -2.81, 1.32], ["Sc", 16.82, -4.01, 6.15], ["Sc", 7.06, 4.16, -3.02], ["Sc", 16.84, -1.33, 10.6], ["Sc", 9.58, 5.67, -4.19], ["Sc", 14.5, -0.03, -6.07], ["Sc", 14.57, 0.12, -3.09], ["Sc", 14.39, 2.82, -1.44], ["Sc", 14.43, -0.05, -0.04], ["Sc", 14.66, 0.15, 2.99], ["Sc", 14.41, 2.79, 4.67], ["Sc", 14.45, -0.11, 6.13], ["Sc", 14.36, -0.12, 9.13], ["Sc", 14.59, 2.8, 10.51], ["Sc", 16.97, 1.34, 7.96], ["Sc", 14.02, 0.06, 15.08], ["Sc", 24.03, 2.76, 4.5], ["Sc", 16.73, 1.35, 13.91], ["Sc", 11.98, 4.38, -6.06], ["Sc", 12.08, 4.07, -3.04], ["Sc", 12.02, 6.93, -1.67], ["Sc", 14.51, 5.52, -4.36], ["Sc", 12.03, 4.23, 0.04], ["Sc", 12.1, 4.02, 3.03], ["Sc", 11.94, 6.95, 4.21], ["Sc", 14.5, 5.52, 1.67], ["Sc", 11.96, 4.22, 6.07], ["Sc", 11.97, 4.01, 9.13], ["Sc", 11.93, 6.97, 10.2], ["Sc", 14.4, 5.51, 7.68], ["Sc", 12.02, 4.17, 12.1], ["Sc", 21.57, 3.68, 2.95], ["Sc", 21.58, 6.9, 4.04], ["Sc", 14.33, 5.51, 13.75], ["Sc", 9.65, 8.34, 0.11], ["Sc", 9.64, 11.06, 4.33], ["Sc", 11.92, 9.7, 1.86], ["Sc", 9.61, 8.35, 6.05], ["Sc", 12.03, -1.46, -7.84], ["Sc", 11.99, 9.69, 7.9], ["Sc", 19.31, 0.05, 3.04], ["Sc", 19.22, 2.7, 4.69], ["Sc", 19.31, -0.09, 6.17], ["Sc", 19.24, 2.71, 10.54], ["Sc", 21.5, 1.43, 8.0], ["Sc", 16.86, 4.19, 0.01], ["Sc", 16.84, 3.8, 3.01], ["Sc", 16.88, 6.9, 4.14], ["Sc", 19.24, 5.53, 1.65], ["Sc", 16.87, 4.21, 6.1], ["Sc", 16.98, 4.4, 9.07], ["Sc", 9.62, -5.52, 4.75], ["Sc", 16.85, 4.17, 12.18], ["Sc", 16.82, 4.29, 15.18], ["Sc", 9.61, -5.55, 10.73], ["Sc", 12.03, -6.9, 7.63], ["Sc", 14.35, 8.3, -6.08], ["Sc", 14.4, 8.32, -3.03], ["Sc", 14.36, 11.13, -1.68], ["Sc", 16.84, 9.73, -4.33], ["Sc", 14.46, 8.34, 0.0], ["Sc", 14.44, 8.35, 3.01], ["Sc", 7.19, -1.39, -1.65], ["Sc", 16.88, 9.72, 1.67], ["Sc", 14.47, 8.3, 6.03], ["Sc", 7.4, -4.23, 3.01], ["Sc", 7.2, -1.43, 4.38], ["Sc", 9.66, -2.78, 1.54], ["Sc", 21.56, 4.2, 6.08], ["Sc", 21.47, 4.4, 9.06], ["Sc", 14.46, -5.53, 4.65], ["Sc", 16.78, -6.96, 1.52], ["Sc", 19.22, 8.31, -0.08], ["Sc", 12.04, -1.49, -1.82], ["Sc", 14.4, -2.78, -4.34]]}, "notes_on_the_results": {"doubts": ["The perfect crystal should give zero, but gives 14 µΩ·cm in PBEsol and 15 µΩ·cm in LDA, as the fit can take low transitions between a crystal's own bands for scattering. This value may be too high by about as much."]}, "run_times": ["relaxations with the learned potential PET-MAD, and not DFT, 4 runs (204 atoms): 23 to 40 s each on 4 vCPUs (AMD EPYC, Intel Xeon).", "PBEsol relaxation, in VASP, 7 runs (204 atoms): 653 to 11,261 s each on 32 vCPUs (AMD EPYC, Intel Xeon).", "r²SCAN single point with optical matrix elements, in VASP, 6 runs (204 atoms): 4,223 to 9,525 s each on 32 vCPUs (AMD EPYC).", "PBEsol single point with optical matrix elements, in VASP, 6 runs (204 atoms): 3,078 to 5,513 s each on 32 vCPUs (AMD EPYC).", "LDA single point with optical matrix elements, in VASP, 6 runs (204 atoms): 4,573 to 5,570 s each on 32 vCPUs (AMD EPYC)."]}